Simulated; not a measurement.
{"material": "amorphous Zr₈₇Hf₁₃ oxide", "family": "amorphous high-κ oxides", "design": {"base": "Zr", "second": "Hf", "second_percent": 13, "third": null, "third_percent": 0, "fourth": null, "fourth_percent": 0, "nitrogen": 0}, "nominal_atomic_percent": {"Hf": 4.33, "O": 66.67, "Zr": 29.0}, "method": "One cell of this glass, which learned potentials quenched from the melt and DFT then relaxed. One cell's values scatter about the glass's. Springs kept the hot anions from pairing. So fast a quench leaves more disorder than a real glass has, and the composition may really crystallise or unmix. VASP then calculated the cells in r²SCAN+rVV10 at one k-point, without spin. A cell counts as relaxed if no force is over 0.15 eV/Å. A learned potential proposes how the ions follow a strain or a field, and directions in which it slides are pinned. That can leave one cell's modulus a fifth too high. The moduli are Voigt's averages, an upper bound. Neighbours are counted within 1.32 times the cation's usual distance to its three nearest anions, and their means are over the cations. The mean bond length averages each kind of bond's median. The formation energy is from the elements' crystals and molecules, whose runs had their own cutoff and k-meshes, with no correction. The electrons' responses are plain r²SCAN's. The spectrum is of independent electrons on a finer mesh, with the empty bands raised by HSE06's shift. Tauc's line is fitted where α is 30,000 to 200,000 per cm, and no gap is given where it ends well below the cells' lowest transitions. The index is at 633 nm, from ε∞ in a finite field, with that spectrum's dispersion.", "check_against_measurements": {"summary": "Against measurements on dense films and bulk glasses of oxides and oxynitrides, this method's mean error, and its root-mean-square error in a change, were: density 1% low and 5% (45 cases); Young's modulus 18% low and 21% (29 cases); index 1% high and 3% (34 cases); dielectric constant κ 3% low and 37% (76 cases); Tauc gap 13% low and 23% (31 cases, and 1 with no value). Over amorphous materials of all sorts, they were 1% high and 2% for 50 bond lengths, and 1% high and 13% for 53 coordination numbers. No formation energy or thermal conductivity was compared.", "properties": {"density": {"bar": "met", "least_change_taken_as_resolved": "12%"}, "Young's modulus": {"bar": "missed, with an error in a change of 21% (23% among films), against a bar of 11% and 64% for predicting no change", "least_change_taken_as_resolved": "26%"}, "refractive index": {"bar": "missed, with an error in a change of 4.1% among films, against a bar of 3.5% and 19% for predicting no change", "least_change_taken_as_resolved": "7%"}, "dielectric constant κ": {"bar": "missed, with an error in a change of 37% (45% among films), against a bar of 15% and 90% for predicting no change", "least_change_taken_as_resolved": "57%"}, "Tauc gap": {"bar": "missed, with an error in a change of 23%, against a bar of 9% and 39% for predicting no change", "least_change_taken_as_resolved": "26%"}, "mean bond length": {"bar": "missed, with an error in a change of 2.7% among films, against a bar of 2% and 22% for predicting no change", "least_change_taken_as_resolved": "4%"}, "mean coordination number": {"bar": "missed, with an error in a change of 13% (15% among films), against a bar of 10% and 69% for predicting no change", "least_change_taken_as_resolved": "17%"}}}, "known_limit": "In the comparison with measurements, five of nine films with much La or Zr had a calculated κ of 1.6 to 1.8 times the measured one, though two of LaLuO₃ had a third too little. So a rise in κ that comes from adding either may not be real.", "atoms_in_the_cell": {"Hf": 5, "O": 68, "Zr": 29}, "density_g_per_cm3": 6.031, "youngs_modulus_gpa": 132.892, "mean_coordination": 6.441, "mean_bond_length_angstrom": 2.12, "formation_energy_ev_per_atom": -3.652, "static_dielectric_constant": 22.011, "refractive_index": 2.181, "tauc_gap_ev": 5.008, "bulk_modulus_gpa": 127.832, "shear_modulus_gpa": 50.082, "electronic_dielectric_constant": 4.594, "hse06_gap_between_levels_at_gamma_ev": 5.023, "failures": [], "structure_from_the_learned_potential": {"cubic_cell_side_angstrom": 10.848, "positions_angstrom": {"Hf": [[6.914, 6.305, 8.326], [8.919, 3.108, 5.29], [4.271, 3.594, 9.958], [2.061, 1.95, 0.946], [4.258, 8.5, 3.764]], "O": [[5.126, 6.718, 4.088], [9.844, 9.657, 7.196], [2.372, 0.101, 0.013], [4.433, 3.634, 6.073], [8.785, 0.743, 9.274], [7.676, 4.898, 4.684], [10.274, 9.352, 4.07], [0.202, 1.712, 10.738], [5.795, 10.544, 0.06], [6.942, 2.537, 5.504], [0.183, 2.602, 5.697], [2.274, 6.753, 0.093], [9.394, 10.77, 1.007], [9.141, 3.322, 10.847], [2.563, 7.39, 8.066], [2.243, 1.66, 6.839], [5.109, 6.713, 9.273], [8.079, 10.713, 3.332], [8.419, 6.94, 6.917], [2.812, 5.732, 2.703], [2.16, 4.025, 4.687], [1.501, 9.915, 6.596], [10.059, 5.038, 5.109], [10.845, 7.38, 5.976], [5.209, 4.51, 0.688], [4.002, 8.931, 10.125], [6.317, 3.34, 9.487], [0.744, 3.352, 1.915], [7.341, 6.806, 10.378], [7.522, 1.915, 1.347], [4.35, 1.989, 8.578], [6.481, 8.754, 8.669], [0.477, 9.061, 1.52], [4.897, 7.582, 1.595], [2.952, 2.186, 2.836], [6.542, 4.605, 7.291], [5.612, 9.889, 3.567], [2.08, 7.949, 4.202], [7.666, 4.978, 1.904], [3.269, 4.539, 8.43], [9.318, 7.163, 1.466], [3.029, 9.427, 2.288], [1.351, 5.445, 6.68], [7.457, 9.556, 6.077], [0.696, 0.893, 2.326], [9.154, 8.919, 9.714], [9.02, 1.012, 5.66], [10.845, 6.778, 8.609], [4.039, 1.966, 0.283], [5.626, 6.893, 6.71], [6.784, 0.782, 7.473], [9.666, 2.73, 3.403], [0.161, 1.077, 8.33], [0.581, 3.996, 8.487], [8.357, 7.597, 3.834], [5.904, 1.5, 3.294], [1.005, 9.157, 9.57], [9.108, 3.475, 7.295], [2.389, 3.965, 0.019], [8.743, 5.415, 8.931], [0.068, 5.541, 10.74], [4.863, 1.048, 5.594], [5.248, 4.252, 3.616], [4.054, 8.992, 5.73], [7.284, 9.016, 1.393], [4.047, 10.216, 8.029], [1.608, 0.535, 4.628], [0.152, 5.891, 2.983]], "Zr": [[2.342, 3.632, 6.76], [1.006, 2.44, 3.827], [1.251, 9.774, 3.319], [4.48, 2.516, 4.125], [8.903, 5.779, 3.219], [1.707, 5.671, 9.21], [5.953, 2.603, 7.418], [9.031, 8.389, 5.569], [10.428, 10.575, 10.062], [9.673, 1.885, 1.512], [7.188, 3.672, 0.495], [4.176, 0.258, 9.889], [9.149, 9.035, 2.24], [1.275, 6.104, 4.673], [2.302, 8.773, 0.411], [0.126, 0.638, 6.402], [9.935, 2.723, 9.046], [4.478, 8.121, 7.872], [6.574, 0.082, 1.972], [9.388, 6.902, 10.289], [6.968, 0.445, 5.056], [7.927, 10.097, 8.132], [4.725, 5.692, 2.269], [1.304, 5.244, 1.401], [0.841, 8.407, 7.652], [5.948, 8.266, 10.811], [3.324, 10.846, 6.322], [5.857, 5.242, 5.415], [9.991, 5.483, 7.173]]}}, "structure_relaxed_by_dft": {"cubic_cell_side_angstrom": 10.84, "positions_angstrom": {"Hf": [[6.901, 6.269, 8.326], [8.903, 3.112, 5.292], [4.261, 3.587, 9.952], [2.063, 1.942, 0.946], [4.281, 8.496, 3.749]], "O": [[5.169, 6.726, 4.077], [9.833, 9.64, 7.201], [2.366, 0.095, 0.015], [4.422, 3.627, 6.069], [8.775, 0.749, 9.276], [7.678, 4.882, 4.668], [10.267, 9.351, 4.084], [0.201, 1.705, 10.731], [5.822, 10.544, 0.038], [6.919, 2.533, 5.481], [0.18, 2.597, 5.694], [2.277, 6.745, 0.088], [9.353, 10.773, 1.015], [9.15, 3.334, 0.006], [2.554, 7.391, 8.064], [2.243, 1.65, 6.85], [5.095, 6.702, 9.272], [8.085, 10.712, 3.331], [8.406, 6.921, 6.925], [2.84, 5.731, 2.686], [2.158, 4.022, 4.677], [1.489, 9.894, 6.568], [10.05, 5.026, 5.112], [10.83, 7.369, 5.976], [5.202, 4.506, 0.673], [4.004, 8.934, 10.132], [6.311, 3.372, 9.459], [0.736, 3.344, 1.904], [7.329, 6.776, 10.376], [7.517, 1.948, 1.343], [4.352, 1.988, 8.582], [6.472, 8.738, 8.667], [0.467, 9.072, 1.524], [4.893, 7.596, 1.601], [2.943, 2.176, 2.822], [6.568, 4.589, 7.253], [5.634, 9.891, 3.569], [2.08, 7.938, 4.203], [7.596, 5.01, 1.912], [3.266, 4.53, 8.421], [9.317, 7.148, 1.471], [3.024, 9.424, 2.296], [1.355, 5.447, 6.683], [7.447, 9.545, 6.079], [0.683, 0.894, 2.33], [9.14, 8.907, 9.722], [9.004, 1.007, 5.648], [10.828, 6.774, 8.607], [4.037, 1.957, 0.285], [5.609, 6.868, 6.714], [6.772, 0.784, 7.471], [9.654, 2.755, 3.401], [0.151, 1.065, 8.319], [0.583, 3.992, 8.48], [8.364, 7.583, 3.832], [5.876, 1.503, 3.253], [0.999, 9.144, 9.577], [9.1, 3.464, 7.289], [2.385, 3.948, 0.014], [8.736, 5.382, 8.94], [0.072, 5.541, 10.735], [4.854, 1.035, 5.575], [5.232, 4.251, 3.619], [4.056, 8.985, 5.712], [7.285, 9.003, 1.399], [4.035, 10.2, 8.024], [1.614, 0.55, 4.627], [0.162, 5.875, 2.978]], "Zr": [[2.33, 3.624, 6.762], [1.004, 2.446, 3.82], [1.25, 9.778, 3.328], [4.469, 2.508, 4.114], [8.897, 5.762, 3.208], [1.708, 5.668, 9.2], [5.949, 2.604, 7.407], [9.018, 8.375, 5.569], [10.415, 10.567, 10.072], [9.669, 1.895, 1.523], [7.196, 3.709, 0.469], [4.181, 0.26, 9.879], [9.148, 9.026, 2.244], [1.276, 6.101, 4.669], [2.304, 8.769, 0.415], [0.113, 0.627, 6.388], [9.931, 2.716, 9.044], [4.472, 8.105, 7.867], [6.605, 0.111, 1.948], [9.38, 6.89, 10.285], [6.951, 0.432, 5.04], [7.908, 10.094, 8.13], [4.761, 5.692, 2.258], [1.319, 5.237, 1.398], [0.826, 8.404, 7.652], [5.956, 8.268, 10.808], [3.315, 10.83, 6.315], [5.853, 5.232, 5.402], [9.985, 5.471, 7.17]]}}, "run_times": ["melt and quench on the learned potential PET-MAD-S 1.6 (with VASP's single points, to correct its pressure), 6 runs (99 to 102 atoms): 3,865 to 6,672 s each on 4 vCPUs (Intel Xeon).", "r²SCAN+rVV10 relaxation in VASP, 6 runs (99 to 102 atoms): 321 to 577 s each on 16 vCPUs (AMD EPYC, Intel Xeon).", "r²SCAN response to a field in VASP, 4 runs (99 to 102 atoms): 943 to 1,736 s each on 16 vCPUs (AMD EPYC, Intel Xeon).", "r²SCAN+rVV10 force constants in VASP, 4 runs (99 to 102 atoms): 568 to 755 s each on 16 vCPUs (AMD EPYC).", "r²SCAN+rVV10 elastic constants in VASP, 6 runs (99 to 102 atoms): 739 to 1,211 s each on 16 vCPUs (AMD EPYC, Intel Xeon).", "HSE06 levels in VASP, 4 runs (99 to 102 atoms): 211 to 293 s each on 16 vCPUs (AMD EPYC, Intel Xeon).", "r²SCAN optical spectrum in VASP, 4 runs (99 to 102 atoms): 604 to 1,479 s each on 16 vCPUs (AMD EPYC)."]}